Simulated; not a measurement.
{"formula": "Mg5Pd", "space_group": "Cmmm", "property": "electric field gradients and quadrupole couplings", "method": {"name": "r²SCAN", "program": "our DFT code", "known_error": "In our tests on 74 crystals, 83 quadrupole couplings of various elements lay typically 10% from the measured ones, and within 25% four times in five, though small ones can be far off."}, "notes": ["The gradients are for atoms at rest. Vzz is the tensor's principal value of largest size. A coupling is the size of eQVzz/h, for the isotope's tabulated quadrupole moment Q (Stone, IAEA, INDC(NDS)-0833, 2021). A site's number counts its element's sites in the structure's order.", "The gradient at Pd is what is left of large parts that cancel. In our repeats of gradients over 0.3 × 10²¹ V/m² that passed our other checks, our DFT code's and VASP's sizes differed by over a quarter at 3 of 36 sites of Pd and 12 of 55 of Pt."], "caution": "Some of these results are doubtful; see the notes after them.", "structure": {"cell": {"a": 4.636, "b": 10.832, "c": 4.638}, "sites": [["Mg", "2a", 0, 0, 0], ["Mg", "4i", 0, 0.3455, 0], ["Mg", "4j", 0, 0.1553, 0.5], ["Pd", "2c", 0.5, 0, 0.5]], "relaxed_in": "r²SCAN", "starting_structure": "a calculated one from the Alexandria database"}, "values": {"sites": {"Mg1": {"Vzz_1e21_V_per_m2": 0.35, "asymmetry": 0.15, "Vzz_axis": "along b", "isotope": "25Mg", "quadrupole_coupling_size_MHz": 1.7, "highest_NQR_line_MHz": 0.509}, "Mg2": {"Vzz_1e21_V_per_m2": -0.42, "asymmetry": 0.96, "Vzz_axis": "along c", "isotope": "25Mg", "quadrupole_coupling_size_MHz": 2.01, "highest_NQR_line_MHz": 0.535}, "Mg3": {"Vzz_1e21_V_per_m2": -0.61, "asymmetry": 0.31, "Vzz_axis": "along a", "isotope": "25Mg", "quadrupole_coupling_size_MHz": 2.95, "highest_NQR_line_MHz": 0.868}, "Pd": {"Vzz_1e21_V_per_m2": -0.73, "asymmetry": 0.75, "isotope": "105Pd", "quadrupole_coupling_size_MHz": 11.6, "highest_NQR_line_MHz": 3.19}}}, "ground_state": {"method": "r²SCAN", "program": "our DFT code", "energy_above_hull_meV_per_atom": 56, "magnetic_order": "none"}, "notes_on_the_results": {"notes": ["At Pd, a coarser mesh of k-points may change the gradient by up to a quarter, or by 0.04 × 10²¹ V/m² where it is small.", "Where the asymmetry is near 1, Vzz's sign and axis say little.", "The remaining notes are on the crystal's structure and ground state.", "The crystal's relaxation moved far from the starting structure.", "Another structure of this formula, one from Alexandria in space group P4/mmm, lies 17 meV per atom below the crystal."]}, "run_times": {"this_property": ["Our DFT code, r²SCAN single point with electric field gradients (6 atoms, 3,456 k-points): 23 s on 16 vCPUs (Intel Xeon).", "Our DFT code, r²SCAN single point with electric field gradients (6 atoms, 1,512 k-points): 25 s on 4 vCPUs (Intel Xeon).", "Together these used 7.8 vCPU-minutes."]}}